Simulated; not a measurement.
{"formula": "Cu2HgSiTe2S2", "space_group": "C2", "property": "point defect", "of": {"defect": "Hg vacancy"}, "method": {"name": "HSE06 supercell at one k-point, with the atoms held where r²SCAN left them after a search in PBEsol, and corrected for its size", "program": "VASP 6.6.1, with our DFT code for the band gap and the permittivities, our DFT code for the step to the valence-band top, and pydefect 0.10.1 for the correction", "known_error": "This sort of defect wasn't checked systematically, but donors' levels deeper than 0.1 eV were 0.3 eV from measured ones on average, and anion vacancies' 0.5 eV. Any check of this hybrid's levels against measurement, here or in the notes, used r²SCAN's step from the supercell's highest filled level to the valence-band top. None was repeated with the hybrid's own step, which is used here. That step is calculated in our DFT code, and is taken to be the same in VASP."}, "notes": ["Charges from +2 to −2 were calculated, in a supercell of 48 atoms whose images lie 10.8 Å apart. There, at one mean-value k-point, away from Γ, VASP relaxed 23 defect structures with PBEsol, and then, with r²SCAN, the best at each charge that the defect held. A relaxation stops, often at its first step in the second functional, once it is predicted to gain under 4 meV more in the first or 8 meV in the second, and that gain is counted. One that runs out of steps may have up to 50 meV left. The size correction (after Kumagai and Oba) uses a static permittivity of 12.1 to 15.4 by axis, from our DFT code's perturbation theory with r²SCAN. That functional gives this crystal a direct gap of only 0.39 eV, so the permittivity is a rough one, from a coarse k-mesh that avoids the points of high symmetry.", "At a charge of 0 or above, the vacancy's holes can bond the anions around it in many ways. So further starting structures brought those anions together, or moved one towards the empty site. The most promising new structures, if any, were also relaxed in r²SCAN, and count where it finds them clearly lower. A still lower one isn't ruled out.", "The remaining notes are on the crystal's structure and ground state.", "r²SCAN puts Cu's and Ag's filled d levels too high, so such a compound's gap is typically 0.6 to 1.1 eV too narrow, and can close."], "caution": "Some of these results are doubtful; see the notes after them.", "structure": {"cell": {"a": 12.314, "b": 5.816, "c": 5.8, "beta": 116.01}, "sites": [["Cu", "4c", 0.2499, 0, 0.3033], ["Hg", "2a", 0, 0.5007, 0], ["Si", "2b", 0, 0.0482, 0.5], ["Te", "4c", 0.1412, 0.7927, 0.861], ["S", "4c", 0.1261, 0.2376, 0.4032]], "relaxed_in": "r²SCAN", "starting_structure": "a calculated one from the Open Quantum Materials Database"}, "values": {"host_band_gap_eV": 1.01, "stable_charges": [0, -1, -2], "transition_levels": [{"charges": "0/-1", "above_valence_band_eV": null, "below_conduction_band_eV": null}, {"charges": "-1/-2", "above_valence_band_eV": null, "below_conduction_band_eV": null}]}, "ground_state": {"method": "r²SCAN", "program": "our DFT code", "energy_above_hull_meV_per_atom": 76, "magnetic_order": "none"}, "notes_on_the_results": {"notes": ["VASP then ran HSE06 on three of the defect's structures and on the perfect cell, with the atoms held. Those are the states that were stable in r²SCAN or might become so, and the hybrid hasn't tested any other charge. The valence-band top is the perfect cell's highest level, moved by HSE06's own step from its k-point to the true top, and the gap of 1.0 eV is HSE06's by our DFT code. These values leave out spin–orbit coupling, which narrows the ground state's gap by 0.04 eV. The step from the perfect cell's highest filled level to the valence-band top is 0.31 eV, by two HSE06 runs in our DFT code on r²SCAN's structures: the perfect supercell at its one k-point, and the crystal's own cell on a k-mesh. Having only one k-point shifts that level, usually downwards through the exact exchange, and counting the step from it cancels that error.", "A carrier is widely spread in the hybrid. In so small a cell its exchange with itself and the size correction then make its level too deep, so that isn't settled. In our tests such acceptors came out 0.15 to 0.35 eV deeper than measured.", "As the Fermi level rises through the gap, the defect's charge goes from 0 to −1, then −2. (0/−1) isn't settled, and came out 0.01 eV above the valence-band top and 1.00 eV below the conduction-band bottom. (−1/−2) isn't settled, and came out 0.42 eV above the valence-band top and 0.59 eV below the conduction-band bottom. No positive state was found to be stable in the gap.", "Counting from the valence-band top, the study from r²SCAN's energies, in the same gap, has (0/−1) not settled; (−1/−2) at 0.20 eV.", "At a charge of −2, its 2 nearest S (at first 2.65 Å away) move about 0.05 Å inwards, and its 2 nearest Te (at first 2.79 Å away) move about 0.3 Å inwards. At a charge of −1, with one unpaired electron and 44% of the atoms' spin on two Te, its 2 nearest S (at first 2.65 Å away) move about 0.05 Å inwards, and its 2 nearest Te (at first 2.79 Å away) move about 0.35 Å inwards. At a charge of 0, its 2 nearest S (at first 2.65 Å away) move about 0.05 Å inwards, and its 2 nearest Te (at first 2.79 Å away) move about 0.45 Å inwards.", "At a charge of 0 and −1 a carrier has a wide orbital, which in so small a cell gains up to 0.12 eV too much by exchange with itself, so it may be bound that much less."]}, "run_times": {"this_property": ["Our DFT code, r²SCAN single point (8 atoms, 48 k-points): 9 s on 4 vCPUs (AMD EPYC).", "Our DFT code, HSE06 single point with band energies (8 atoms, 75 k-points, bands at 2 k-points): 3.2 min on 16 vCPUs (Intel Xeon).", "Our DFT code, r²SCAN single point with band energies (8 atoms, 5×5×5 k-mesh, bands at 4 k-points): 17 s on 4 vCPUs (AMD EPYC).", "Our DFT code, r²SCAN DFPT permittivity and Born charges with their ground state (8 atoms, 50 k-points): 2.5 min on 16 vCPUs (AMD EPYC).", "Our DFT code, r²SCAN DFPT Γ-point phonons with their ground state (8 atoms, 50 k-points): 13 min on 16 vCPUs (Intel Xeon).", "pydefect, finite-size charge corrections, 20 runs: 2 to 3 s each on 4 vCPUs (AMD EPYC), summing to 49 s.", "Our DFT code, HSE06 single point of the perfect supercell for the step to the valence-band top (48 atoms, 1 k-point): 13 s on 16 vCPUs (Intel Xeon).", "Our DFT code, HSE06 single point with band edges for the step to the valence-band top (8 atoms, 125 k-points): 17 s on 16 vCPUs (Intel Xeon).", "Its runs, timed or not, include those on the perfect crystal, and the semilocal search for the defect's structures."]}}